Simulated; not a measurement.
{"formula": "Tl2AgPu3O12", "space_group": "R-3m", "property": "magnetic ground state among collinear orders", "method": {"name": "r²SCAN+U (U = 1 eV on Pu)", "program": "dft", "known_error": "Our tests don't give its error for the magnetic order of a compound of Np or Pu, and it can choose the wrong order, or give one to a crystal that really has none."}, "notes": ["The moments are spins alone, and a site's is that within a sphere whose radius is about 0.4 of its atom's shortest bond.", "A label such as O1 counts that element's sites, in the structure's order.", "The values with spin–orbit coupling rest on a further run, with no atom moved and the spins started along c. All the others leave it out. A small change in an actinide's spin doesn't show that the coupling matters little.", "The moments on plutonium are the spins alone, without the orbital moment, which opposes the spin and is usually as large or larger. The real moments on plutonium, and their order, may be quite different, or they may vanish.", "The ground state's two gaps alone don't show whether spin–orbit coupling has inverted the bands.", "With spin–orbit coupling a gap in r²SCAN+U is usually too narrow, unless the bands are inverted, so it needn't be nearer the real one than the gap without."], "caution": "Some of these results are doubtful; see the notes after them.", "values": {"magnetic_order": "ferrimagnetic", "kind_of_order_is_decided_in_this_method": false, "net_moment_μB_per_formula_unit": 1.0, "magnetisation_T": 0.04, "site_moments_μB": {"Pu": [1.04, -1.06], "O1": [-0.01, -0.1], "O2": [0.05, -0.05]}, "with_spin_orbit": {"sizes_of_spin_moments_μB": {"Pu": 1.01}, "net_spin_moment_μB_per_formula_unit": 0.97}, "without_it_on_the_same_k_points": {"sizes_of_spin_moments_μB": {"Pu": 1.05}, "net_spin_moment_μB_per_formula_unit": 1.0}, "list_of_orders": [{"order": "spins opposed in 2/3 of the Pu–Pu pairs at 3.97 Å, 1/3 at 5.83 Å and 2/3 at 6.88 Å", "energy_meV_per_magnetic_atom": -9.3}, {"order": "the ground state's order (spins opposed in 2/3 of the Pu–Pu pairs at 3.97 Å, 2/3 at 5.83 Å and 2/3 at 6.88 Å)", "energy_meV_per_magnetic_atom": -9.1}, {"order": "spins opposed in 2/3 of the Pu–Pu pairs at 3.97 Å, 1/3 at 5.83 Å and 1/3 at 6.88 Å", "energy_meV_per_magnetic_atom": -8.8}, {"order": "spins opposed in none of the Pu–Pu pairs at 3.97 Å, all at 5.83 Å and none at 6.88 Å", "energy_meV_per_magnetic_atom": -0.2}, {"order": "parallel spins", "energy_meV_per_magnetic_atom": 0}]}, "structure": {"cell": {"a": 7.946, "c": 16.071}, "sites": [["Tl", "6c", 0, 0, 0.3949], ["Ag", "3a", 0, 0, 0], ["Pu", "9d", 0.5, 0, 0.5], ["O", "18h", 0.1271, 0.8729, 0.1445], ["O", "18h", 0.1937, 0.8063, 0.9428]], "relaxed_in": "r²SCAN+U (U = 1 eV on Pu)", "starting_structure": "a calculated one from the Alexandria database"}, "ground_state": {"method": "r²SCAN+U", "program": "dft", "energy_above_hull_meV_per_atom": 229}, "notes_on_the_results": {"notes": ["By their coarse meshes of k-points, the list's energies can be several meV off.", "The crystal's relaxation moved far from the starting structure.", "The magnetic order is undecided, since the lowest states are too close to rank with confidence. One of them has opposed spins and no net moment, and the values are for another. Spins are opposed in 2/3 of the Pu–Pu pairs at 3.97 Å. The pairs that O bridges at over 140° are Pu–O–Pu at 3.97 Å (141°), 2/3 opposed.", "No state is clearly lower than this one, of those found from 11 collinear starts. The list's distances and energies, per Pu, are from rougher runs with fewer k-points, on the structure relaxed from parallel spins. With the two compared states relaxed and with the full k-points, this state lies 9.4 meV per Pu below parallel spins. The list leaves out the state without moments, which lies at +913.", "The electrons with a U may settle in several states, and this is the lowest that a search found in this cell."]}}